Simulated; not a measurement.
{"formula": "LaCoCu", "space_group": "P2_1/c", "property": "plasma frequency and Fermi velocity", "method": {"name": "r²SCAN", "program": "The DFT code and BoltzTraP2 26.3.1", "known_error": "In our tests on 28 metals, its plasma frequencies missed the measured ones by 13% in the median and were mostly too high, most of all in the magnets Fe and FeSn, at 1.7 and 2.6 times the measured."}, "notes": ["BoltzTraP2 interpolated the bands from 3266 irreducible k-points. The sums over the Fermi surface are at 300 K, without spin–orbit coupling. The plasma frequency is Drude's, unscreened. All electrons are taken to have one mean free path λ, which isn't calculated. Correlations that make electrons heavier are left out.", "These are the figures of the magnetic order that is given, and can change much with that order.", "The remaining notes are on the crystal's structure and ground state.", "r²SCAN puts the magnetic metals Cr, Fe and Co too low in energy beside many of their compounds, so one that has been made can seem unstable, most of all where that element is among its competing phases.", "r²SCAN can give a metal moments that are too large, or that the real one lacks, and can choose the wrong order."], "structure": {"cell": {"a": 5.927, "b": 5.499, "c": 7.59, "beta": 112.37}, "sites": [["La", "4e", 0.2061, 0.1156, 0.3805], ["Co", "4e", 0.1796, 0.602, 0.5333], ["Cu", "4e", 0.4005, 0.6015, 0.3086]], "relaxed_in": "r²SCAN", "starting_structure": "a calculated one from the Alexandria database"}, "values": {"plasma_frequency_eV": 2.1, "rms_fermi_velocity_1e5_m_per_s": 2.13, "resistivity_times_mean_free_path_1e-16_ohm_m2": 25.8, "lowest_plasma_frequency_eV": 1.97, "highest_plasma_frequency_eV": 2.17, "resistivity_times_mean_free_path_along_best_axis_1e-16_ohm_m2": 24.4, "resistivity_times_mean_free_path_along_worst_axis_1e-16_ohm_m2": 29.0}, "ground_state": {"method": "r²SCAN", "program": "dft", "energy_above_hull_meV_per_atom": 146, "magnetic_order": "antiferromagnetic"}, "notes_on_the_results": {"notes": ["The plasma frequency is 2.17 eV along b, 2.16 at 20° from c and 1.97 at 20° from the normal to the bc plane, with a root mean square of 2.10. On their own k-mesh, these sums have 0.71 states per eV and atom at the Fermi level.", "The resistivity times λ is 24.4 × 10⁻¹⁶ Ω m² along [10−1], 24.5 along b and 29.0 at 15° from [101], with a harmonic mean of 25.8."]}, "run_times": {"this_property": ["r²SCAN single point with band energies, 17 runs (12 atoms, 420 k-points, spin-polarised): from 56 s (bands at 417 k-points) to 3.3 min (bands at 320 k-points) on 16 vCPUs, summing to 33 min.", "BoltzTraP2, band interpolation and Boltzmann transport, 3 runs (12 atoms, 12 bands): from 4 s (170 irreducible k-points) to 9 s (1,250 irreducible k-points) on 4 vCPUs (AMD EPYC), summing to 17 s.", "BoltzTraP2, band interpolation and Boltzmann transport (12 atoms, 12 bands, 3,266 irreducible k-points): 22 s on 32 vCPUs (AMD EPYC).", "Together these used 9.1 vCPU-hours."]}}